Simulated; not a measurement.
{"material": "amorphous B₇₀N₃₀ at 3.190 g/cm³", "nominal_atomic_percent": {"B": 70.0, "N": 30.0}, "how_its_cells_were_made": "Learned potentials (NEPs) cooled 6 melts of about 100 atoms (starting temperature 4500 to 4900 K) at 10 to 160 K/ps, at the stated density. Of several coolings of each, the amorphous one of lowest energy was annealed by the learned potential PET-MAD. The amorphous ones were 6 from NEP89. VASP, in r²SCAN+rVV10 without spin, then relaxed each glass's atoms at 0 K. Springs hindered gas molecules from forming while it was hot. The density is an input. So fast a quench leaves far more dangling bonds than a real film has, and the composition may really crystallise or unmix.", "cell": "Number 1 of 6. One cell's values scatter about the glass's.", "atoms_in_the_cell": {"B": 70, "N": 30}, "structure": {"method": "A learned potential's quench, last relaxed in r²SCAN+rVV10 by our DFT code.", "cubic_cell_side_angstrom": 8.493, "positions_angstrom": {"B": [[2.95, 7.02, 0.46], [6.79, 1.52, 0.21], [4.72, 0.98, 3.62], [2.34, 4.36, 0.28], [3.63, 4.21, 3.56], [4.78, 7.78, 5.48], [3.48, 4.95, 6.17], [2.73, 1.93, 2.65], [1.76, 4.78, 5.9], [6.3, 8.33, 1.83], [4.45, 7.0, 8.11], [6.14, 4.09, 0.85], [6.92, 1.98, 2.85], [8.19, 5.04, 5.01], [0.22, 3.31, 2.18], [2.73, 7.27, 7.31], [3.57, 0.96, 7.11], [5.62, 1.59, 5.98], [0.69, 4.33, 0.92], [7.7, 0.54, 6.8], [8.26, 7.33, 2.66], [7.68, 2.52, 4.91], [5.6, 6.81, 2.08], [8.4, 0.91, 1.13], [7.01, 5.05, 3.9], [7.15, 6.11, 2.7], [0.6, 1.11, 3.52], [2.13, 1.86, 0.44], [5.57, 8.2, 7.81], [1.82, 6.05, 3.6], [6.73, 5.77, 1.06], [2.36, 0.75, 5.66], [4.29, 6.85, 3.23], [4.94, 3.27, 4.38], [3.54, 5.47, 1.72], [1.51, 7.93, 8.33], [4.37, 4.11, 0.89], [1.0, 4.29, 7.62], [1.05, 5.96, 1.15], [1.54, 2.14, 5.73], [0.47, 7.42, 4.99], [6.66, 3.05, 8.11], [3.96, 6.67, 6.41], [5.53, 5.09, 4.93], [6.5, 3.97, 6.61], [4.69, 3.2, 2.35], [8.15, 3.46, 7.29], [2.62, 8.39, 4.35], [1.09, 3.52, 3.67], [3.3, 2.09, 5.81], [7.6, 7.07, 0.2], [6.88, 6.72, 6.24], [1.13, 2.46, 7.51], [0.84, 6.02, 6.99], [8.08, 1.83, 7.94], [4.75, 5.52, 7.31], [3.68, 4.16, 7.79], [5.89, 6.39, 3.86], [7.36, 4.39, 2.27], [6.5, 3.47, 3.82], [0.94, 0.8, 6.61], [5.11, 5.57, 0.68], [4.16, 2.7, 7.45], [2.35, 6.34, 6.0], [6.92, 0.14, 4.43], [2.45, 3.49, 6.7], [1.88, 3.25, 1.61], [4.35, 0.93, 1.1], [1.96, 8.15, 1.97], [3.96, 7.78, 1.47]], "N": [[8.31, 6.37, 5.86], [4.16, 1.76, 2.38], [1.17, 6.85, 2.39], [8.3, 1.79, 2.35], [1.87, 7.08, 4.72], [4.56, 1.96, 4.85], [6.2, 7.42, 5.0], [6.18, 0.73, 3.2], [3.59, 1.6, 8.46], [2.49, 3.28, 3.18], [4.07, 8.13, 4.08], [7.74, 3.72, 5.85], [5.77, 0.65, 0.63], [6.21, 3.15, 2.28], [3.28, 5.66, 3.15], [6.96, 7.74, 7.4], [4.21, 4.42, 4.98], [6.01, 5.35, 6.44], [1.11, 4.81, 4.46], [2.02, 0.66, 3.11], [2.47, 5.73, 0.83], [7.73, 8.1, 1.44], [4.91, 0.41, 6.62], [0.64, 2.3, 4.52], [7.02, 1.22, 5.53], [5.61, 2.78, 6.93], [1.37, 0.52, 0.82], [2.26, 0.11, 7.04], [0.55, 6.77, 8.34], [8.33, 8.29, 3.99]]}}, "density": {"method": "It's an input.", "g_per_cm3": 3.19}, "pressure": {"method": "The static pressure at that density, in r²SCAN+rVV10 by our DFT code.", "known_error": "It was within 1.5 GPa of VASP's in 19 films. It depends on the quench, and isn't a prediction of a deposited film's stress.", "caution": "Some of these results are doubtful; see the notes after them.", "gpa": 21.3, "notes_on_the_results": {"caution": ["At this density the quenched network is strongly compressed, so the values below aren't those of a film that is free of stress."]}}, "thermal_conductivity": {"method": "Calculated by the harmonic theory of Allen and Feldman, in r²SCAN+rVV10 without spin, by our plane-wave PAW DFT code. That relaxed the cell's atoms again at its volume, to 0.003 eV/Å, and found its force constants by perturbation theory, at 500 eV and the k-point (¼, ¼, ¼). They were interpolated to 4×4×4 wavevectors, with the long-ranged forces of the Born charges. A mode's diffusivity sums its couplings to the others by the heat flux, and we gave that sum's delta function a Gaussian's standard deviation of 2.6 meV, which is four spacings of the lower half of the modes. The modes have Bose–Einstein statistics, and the structure is frozen at every temperature. Anharmonicity, the long free paths of sound waves, any electrons' heat and a film's interfaces are left out.", "known_error": "It failed its check, and can read far too low. For 17 films of silicon nitride, silicon and carbon at room temperature, it gave a median 0.7 of the measured value, and 0.4 to 1.0 for eight in ten. It told them apart no better than one constant does. Hydrogenated silicon came out at a third of the measured value, and a bulk diamond-like carbon at under a tenth. Three carbon films read 0.8 to 1.5 at room temperature, and 0.4 to 0.9 at 100 K.", "cautions": ["Some of these results are doubtful; see the notes after them."], "at_300_k_w_per_m_k": 2.5, "along_x_y_and_z_at_300_k_w_per_m_k": [2.62, 2.64, 2.25], "by_temperature_w_per_m_k": {"100 K": 0.545, "150 K": 1.08, "200 K": 1.62, "250 K": 2.1, "300 K": 2.5, "400 K": 3.08, "500 K": 3.45, "600 K": 3.69}, "notes_on_the_results": {"cautions": ["In this cell, halving or doubling the Gaussian changes the value at 300 K by 17%.", "In this cell, halving or doubling the Gaussian changes the value at 100 K by 49%."]}}, "dielectric_response": {"method": "Perturbation theory in r²SCAN+rVV10 by our DFT code, on a shifted 2×2×2 mesh, with the ions' part from the harmonic modes at Γ. One soft mode can dominate that part in a cell.", "known_error": "These weren't checked against measurements, and defect levels in a quenched cell's gap can inflate them. In 16 cells the electronic constant was a median 7% above that of a method in VASP, and the static one 11%.", "electronic_dielectric_constant": 8.36, "static_dielectric_constant": 12.0, "mean_born_charges_e": {"B": 0.95, "N": -2.22}}, "run_times": ["r²SCAN+rVV10 relaxation, perturbation theory with a field and Allen–Feldman sums in our DFT code (100 atoms): 324 s on 16 vCPUs (AMD EPYC)."]}